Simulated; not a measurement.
{"formula": "La2Ru3B5", "space_group": "C2", "property": "relaxed structure and formation energy", "method": {"name": "r²SCAN", "program": "dft", "known_error": "On alloys and other crystals with few anions or none in our tests, it missed measured formation enthalpies by 0.05 eV per atom and volumes by 1.5% on average. Its competing phases and elements may have used any of our builds. Put on one zero, their energies agreed within 0.13 meV per atom in nine of ten, but about one magnetic run in fifty ended in another state."}, "notes": ["A learned potential took the relaxation's first steps, and DFT finished it. No distortion of lower symmetry was looked for, except any that an order of spins or orbitals brings, so the crystal may be unstable against one.", "The hull is built from a list of measured and predicted phases of these elements, in the same method. Most of those were relaxed by a learned potential and then loosely by DFT, which in a few left the potential's cell as it was.", "In our tests the cohesive energies of 22 transition metals missed by 0.4 eV per atom on average, and a compound carries its elements' errors in proportion.", "The states at the Fermi level are averaged over about 0.1 eV.", "A label such as Ru1 counts that element's sites, in the structure's order.", "The formation energy is relative to double hcp La, hcp Ru and α-rhombohedral B.", "Our list of phases has no other structure of this formula, so none was compared."], "structure": {"cell": {"a": 10.798, "b": 4.078, "c": 8.128, "beta": 126.13}, "sites": [["La", "4c", 0.1737, 0, 0.7629], ["Ru", "2a", 0, 0.2079, 0], ["Ru", "4c", 0.1316, 0.4874, 0.4072], ["B", "2b", 0, 0.4901, 0.5], ["B", "4c", 0.0215, 0.7201, 0.1184], ["B", "4c", 0.1407, 0.9986, 0.3152]], "relaxed_in": "r²SCAN", "before_relaxation": {"source": "a calculated one from the Alexandria database", "space_group": "C2", "cell": {"a": 10.81, "b": 4.093, "c": 8.173, "beta": 126.15}, "sites": [["La", "4c", 0.1728, 0, 0.7615], ["Ru", "2a", 0, 0.2092, 0], ["Ru", "4c", 0.1318, 0.4876, 0.4067], ["B", "2b", 0, 0.4908, 0.5], ["B", "4c", 0.0211, 0.7208, 0.1178], ["B", "4c", 0.14, 0.9978, 0.3142]]}}, "values": {"formation_energy_eV_per_atom": -0.559, "energy_above_hull_meV_per_atom": 42, "cohesive_energy_eV_per_atom": 6.33, "band_gap_eV": 0.0, "states_at_fermi_level_per_eV_per_atom": 0.45, "unenhanced_sommerfeld_coefficient_mJ_per_K2_per_mol_of_atoms": 1.06, "density_g_per_cm3": 7.3, "volume_Å3_per_atom": 14.45, "magnetic_order": "none", "dimensions_of_bonding": 3, "is_polar": true, "nearest_neighbours_Å": {"B–B": 1.69, "Ru–B": 1.96, "La–B": 2.71}, "neighbours": {"La": "9 B at 2.71 to 3.44 Å, 7 Ru at 3.09 to 3.50 Å and 3 La (1 at 3.66 and 2 at 3.77 Å) [1 more B at 4.05 Å]", "Ru1": "6 B (2 at 2.16, 2 at 2.24 and 2 at 2.25 Å), 2 Ru at 2.95 Å and 4 La (2 at 3.09 and 2 at 3.50 Å)", "Ru2": "5 B at 1.96 to 2.24 Å, 3 Ru (2 at 2.90 and 1 at 2.95 Å) and 5 La at 3.12 to 3.43 Å", "B1": "2 Ru at 1.96 Å (179° apart) and 4 La (2 at 2.71 and 2 at 2.77 Å)", "B2": "2 B at 1.69 and 1.75 Å (127° apart), 3 Ru (1 at 2.13, 1 at 2.16 and 1 at 2.25 Å) and 3 La (1 at 2.97, 1 at 3.01 and 1 at 3.23 Å)", "B3": "1 B at 1.75 Å, 4 Ru (1 at 2.14, 1 at 2.15 and 2 at 2.24 Å) and 3 La (1 at 3.06, 1 at 3.17 and 1 at 3.18 Å)"}, "lowest_mixture_of_other_formulas": [{"formula": "LaRu2B2", "space_group": "Fddd", "share_of_atoms": 0.75, "formation_energy_eV_per_atom": -0.593, "structure_is_by_analogy": true}, {"formula": "LaB4", "space_group": "P4/mbm", "share_of_atoms": 0.25, "formation_energy_eV_per_atom": -0.623, "structure_is_from": "the Materials Project"}], "energy_above_that_mixture_meV_per_atom": 42}, "notes_on_the_results": {"notes": ["The relaxed crystal is itself among the listed phases, one from Alexandria.", "No lower state came from starting with parallel or opposed spins."]}, "run_times": {"relaxation_and_ground_state": ["The learned potential PET-MAD, first guess at the structure, which DFT may not use (10 atoms): 14 s on 4 vCPUs (Intel Xeon).", "r²SCAN single point, 3 runs (10 atoms): from 13 s (240 k-points, light settings) to 19 s (72 k-points, spin-polarised) on 4 vCPUs (AMD EPYC), summing to 47 s.", "r²SCAN single point, 9 runs: from 10 s to 20 s (both of those: 10 atoms, 240 k-points, spin-polarised, light settings) on 16 vCPUs (AMD EPYC), summing to 2.0 min.", "r²SCAN relaxation (10 atoms, 288 k-points, 6 steps): 17 s on 16 vCPUs (AMD EPYC).", "r²SCAN single point with band energies (10 atoms, 300 k-points, bands at 414 k-points): 18 s on 16 vCPUs (AMD EPYC).", "Together these used 46 vCPU-minutes."]}}